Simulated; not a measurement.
{"formula": "Mg3Ag7In2", "space_group": "I4/mmm", "property": "electric field gradients and quadrupole couplings", "method": {"name": "r²SCAN", "program": "dft", "known_error": "In our tests on 74 crystals, 83 quadrupole couplings of various elements lay typically 10% from the measured ones, and within 25% four times in five, though small ones can be far off."}, "notes": ["Spin–orbit coupling is left out, which can move the gradients at and beside In. In our tests it moved some heavy elements' by next to nothing, and Bi's in Bi₂Se₃ by over half."], "caution": "Some of these results are doubtful; see the notes after them.", "structure": {"cell": {"a": 4.732, "c": 19.647}, "sites": [["Mg", "2a", 0, 0, 0], ["Mg", "4e", 0, 0, 0.3374], ["Ag", "2b", 0, 0, 0.5], ["Ag", "4d", 0, 0.5, 0.25], ["Ag", "8g", 0, 0.5, 0.0805], ["In", "4e", 0, 0, 0.1656]], "relaxed_in": "r²SCAN", "starting_structure": "a calculated one from the Alexandria database"}, "values": {"sites": null}, "ground_state": {"method": "r²SCAN", "program": "dft", "energy_above_hull_meV_per_atom": 1, "magnetic_order": "none"}, "notes_on_the_results": {"notes": ["The gradients are for atoms at rest. Vzz is the tensor's principal value of largest size, in 10²¹ V/m², and η its asymmetry. C_Q is the size of eQVzz/h, for ¹¹⁵In, which has spin 9/2 and Q = +772 mb (Stone, IAEA, INDC(NDS)-0833, 2021). A site's number counts its element's sites in the structure's order. None is given as a value, since a gradient at In didn't settle.", "The gradient at In didn't settle, since its Vzz of about −0.07 changes by 0.39 on a coarser mesh of k-points.", "Vzz at other sites: Mg1 +0.36, Mg2 −0.26, Ag1 +0.12, Ag2 −0.14, Ag3 +1.58. Vzz at Ag2 is unsure, since it changes much with the k-points.", "At another element's site that isn't called unsure, a coarser mesh of k-points may change the gradient by up to a quarter, or by 0.04 × 10²¹ V/m² where it is small."]}, "run_times": {"this_property": ["r²SCAN single point with electric field gradients (12 atoms, 1,125 k-points): 17 s on 16 vCPUs (Intel Xeon).", "r²SCAN single point with electric field gradients (12 atoms, 512 k-points): 27 s on 4 vCPUs (AMD EPYC).", "Together these used 6.3 vCPU-minutes."]}}